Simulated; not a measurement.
{"formula": "Ti4NbIr", "space_group": "C2/m", "property": "Mössbauer parameters", "of": {"nucleus": "193Ir"}, "method": {"name": "r²SCAN", "program": "dft", "known_error": "These runs use the DFT code's usual PAW data, as the ground state did."}, "notes": ["The hyperfine field rests on the calculated magnetic order, leaves out its orbital and dipolar parts, which can be as large, and isn't given as a value. It has hardly been tested at this nucleus, and may be several times off.", "Spin–orbit coupling is left out, which can move the gradients at and beside Ir. In our tests it moved some heavy elements' by next to nothing, and Bi's in Bi₂Se₃ by over half.", "The gradients are those of the magnetic state, whose order, uneven filling of the orbitals or slight distortion can give a site a gradient or an asymmetry that the structure's symmetry forbids.", "Where the asymmetry is near 1, the signs and Vzz's axis say little."], "caution": "The crystal's structure or ground state is in some doubt; see the notes after the results.", "structure": {"cell": {"a": 9.652, "b": 4.418, "c": 5.653, "beta": 125.71}, "sites": [["Ti", "4i", 0.3221, 0, 0.6743], ["Ti", "4i", 0.3404, 0, 0.187], ["Nb", "2a", 0, 0, 0], ["Ir", "2c", 0, 0, 0.5]], "relaxed_in": "r²SCAN", "starting_structure": "a calculated one from the Alexandria database"}, "values": {"sites": {"Ir": {"isomer_shift_mm_per_s": 1.94, "quadrupole_splitting_mm_per_s": 1.09, "Vzz_1e21_V_per_m2": 6.24, "asymmetry": 0.91, "Vzz_axis": "at 18° to its shortest bond (to Ti)", "contact_hyperfine_field_T": null}}}, "ground_state": {"method": "r²SCAN", "program": "dft", "energy_above_hull_meV_per_atom": 22, "magnetic_order": "antiferromagnetic"}, "notes_on_the_results": {"notes": ["The parameters are for atoms at rest. Velocities are for the γ ray of 73 keV. The splitting has the sign of eQVzz, for the ground level's tabulated quadrupole moment Q of +751 mb (Stone, IAEA, INDC(NDS)-0833, 2021).", "At Ir the calculation gives a contact hyperfine field of zero.", "By Löwdin's projections in the DFT code, Ir's d orbitals hold 7.94 electrons, and dxy + dx²−y² − (dxz + dyz)/2 − dz² is 0.00, with z along the axis of Vzz. These counts move charge from anions to cations, so they compare only between sites with like neighbours, and to about 0.03 electron. A positive imbalance makes Vzz more positive, but uneven p orbitals, which aren't counted, often outweigh it.", "The isomer shift is against Ir metal, from the density at the nucleus by a straight line that is fitted to the measured shifts of 7 sites. So few sites make the known error itself unsure, and five of them are complex ions, which we calculated in salts of our own choice.", "The remaining notes are on the crystal's structure and ground state.", "Only some starts reach its moments, and DFT often gives such a metal moments that the real one lacks, so this one's may not be real."]}, "run_times": {"this_property": ["r²SCAN single point with electric field gradients (12 atoms, 968 k-points, spin-polarised): 4.0 min on 16 vCPUs (Intel Xeon).", "r²SCAN single point with electric field gradients on a coarser k-mesh as a check (12 atoms, 450 k-points, spin-polarised): 53 s on 16 vCPUs (Intel Xeon).", "r²SCAN single point (12 atoms, 486 k-points, spin-polarised): 91 s on 16 vCPUs (AMD EPYC).", "Together these used 1.7 vCPU-hours."]}}